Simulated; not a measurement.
{"formula": "Li3TlPa4S12", "space_group": "Im-3", "property": "relaxed structure and formation energy", "method": {"name": "r²SCAN", "program": "dft", "known_error": "On compounds of Pa to Cm in our tests, with or without rVV10, it missed over 50 measured formation enthalpies by 0.07 to 0.08 eV per atom and 147 volumes by 2.2% on average. Its competing phases and elements may have used any of our builds. Put on one zero, their energies agreed within 0.13 meV per atom in nine of ten, but about one magnetic run in fifty ended in another state."}, "notes": ["A learned potential took the relaxation's first steps, and DFT finished it. No distortion of lower symmetry was looked for, except any that an order of spins or orbitals brings, so the crystal may be unstable against one.", "The values with spin–orbit coupling rest on a further run, with no atom moved. All the others leave it out. With Pa to Cm we haven't tested the coupling's effect on the formation energy against measurement, and it can differ much between functionals and between programs.", "The hull is built from a list of measured and predicted phases of these elements, in the same method. Most of those were relaxed by a learned potential and then loosely by DFT, which in a few left the potential's cell as it was.", "In our tests the cohesive energies of Th to Cm missed by up to 1 eV per atom.", "Without spin–orbit coupling, which lowers free atoms of Tl, Pb, Bi and Po, the cohesive energy is too high.", "The formation energy is relative to bcc Li, hcp Tl, tetragonal Pa and orthorhombic S₈.", "Our list of phases has no other structure of this formula, so none was compared.", "Few compounds of Pa have been made, so a missing competing phase is likelier than usual.", "Protactinium has no stable isotope, so this crystal is radioactive.", "The gap in r²SCAN is typically 20 to 30% too narrow, by our tests.", "With spin–orbit coupling a gap in r²SCAN is usually too narrow, so it needn't be nearer the real one than the gap without."], "structure": {"cell": {"a": 9.915}, "sites": [["Li", "6b", 0, 0.5, 0.5], ["Tl", "2a", 0, 0, 0], ["Pa", "8c", 0.25, 0.25, 0.25], ["S", "24g", 0, 0.1795, 0.3079]], "relaxed_in": "r²SCAN", "before_relaxation": {"source": "a calculated one from the Alexandria database", "space_group": "Im-3", "cell": {"a": 9.936}, "sites": [["Li", "6b", 0, 0.5, 0.5], ["Tl", "2a", 0, 0, 0], ["Pa", "8c", 0.25, 0.25, 0.25], ["S", "24g", 0, 0.1798, 0.308]]}}, "values": {"formation_energy_eV_per_atom": -1.599, "energy_above_hull_meV_per_atom": 54, "cohesive_energy_eV_per_atom": 4.99, "band_gap_eV": 1.96, "gap_is_direct": false, "least_direct_gap_eV": 2.0, "density_g_per_cm3": 5.23, "volume_Å3_per_atom": 24.37, "magnetic_order": "none", "formation_energy_with_spin_orbit_eV_per_atom": -1.602, "band_gap_with_spin_orbit_eV": 1.71, "least_direct_gap_with_spin_orbit_eV": 1.75, "dimensions_of_bonding": 3, "is_polar": false, "nearest_neighbours_Å": {"Li–S": 2.61, "Pa–S": 2.64, "Tl–S": 3.53}, "neighbours": {"Li": "4 S at 2.61 Å [LiS₄ square, angles 86 to 94°]", "Tl": "12 S at 3.53 Å [TlS₁₂ icosahedron]", "Pa": "6 S at 2.64 Å [PaS₆ octahedron]", "S": "1 Li at 2.61 Å, 2 Pa at 2.64 Å and 1 Tl at 3.53 Å"}, "lowest_mixture_of_other_formulas": [{"formula": "Li3PaS4", "space_group": "P2/c", "share_of_atoms": 0.4, "formation_energy_eV_per_atom": -1.694, "structure_is_from": "Alexandria"}, {"formula": "Pa2S5", "space_group": "C2/c", "share_of_atoms": 0.35, "formation_energy_eV_per_atom": -1.766, "structure_is_from": "Alexandria"}, {"formula": "TlPaS3", "space_group": "R-3", "share_of_atoms": 0.25, "formation_energy_eV_per_atom": -1.431, "structure_is_from": "OQMD"}], "energy_above_that_mixture_meV_per_atom": 54}, "notes_on_the_results": {"notes": ["Through its 4 S, Li shares edges with 2 Tl, and corners with 8 Pa. Through its 12 S, Tl shares faces with 8 Pa, and edges with 6 Li. Through its 6 S, Pa shares faces with 2 Tl, and corners with 6 Li and 6 Pa (Pa–S–Pa 140°).", "No moments survive from a start with parallel spins.", "The band gap is indirect, from a point near k = (0.63, 0, 0.07) to Γ. The least direct gap lies at a point near k = (0.6, 0, 0). Here k is in the reciprocal axes of the conventional cell."]}, "run_times": {"relaxation_and_ground_state": ["The learned potential PET-MAD, first guess at the structure, which DFT may not use (20 atoms): 12 s on 4 vCPUs (AMD EPYC).", "r²SCAN single point, 2 runs (20 atoms, 3×3×3 k-mesh): 10 s and 27 s (spin-polarised) on 4 vCPUs (Intel Xeon).", "r²SCAN relaxation (20 atoms, 3×3×3 k-mesh, 6 steps): 25 s on 4 vCPUs (Intel Xeon).", "r²SCAN relaxation (20 atoms, 5×5×5 k-mesh, 2 steps): 9 s on 16 vCPUs (Intel Xeon).", "r²SCAN single point with band energies, 2 runs (20 atoms, 3×3×3 k-mesh): 9 s (bands at 25 k-points) and 9 s (bands at 39 k-points) on 16 vCPUs (Intel Xeon).", "r²SCAN single point with band energies (20 atoms, 3×3×3 k-mesh, bands at 19 k-points): 23 s on 4 vCPUs (Intel Xeon).", "r²SCAN+SOC single point with band energies, 2 runs (20 atoms, 3×3×3 k-mesh): 21 s (bands at 11 k-points) and 23 s (with a search for the band edges over many further k-points) on 16 vCPUs (Intel Xeon).", "Together these used 25 vCPU-minutes."]}}